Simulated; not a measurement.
{"formula": "LiCuO", "space_group": "I4/mmm", "property": "lattice thermal conductivity", "of": {"temperature_K": 300}, "method": {"name": "the phonons' Boltzmann equation with three-phonon, four-phonon and isotope scattering, and wave-like tunnelling between branches, on forces from r²SCAN", "program": "The DFT code, phono3py 4.13 and FourPhonon 1.3, with our own scripts for the force constants", "known_error": "In our test of r²SCAN near 300 K on 44 crystals that are bonded in three dimensions, it lay typically 13% above single crystals' measured values and 50% above polycrystals', and one in ten was off by a factor of 2."}, "notes": ["The conductivity is a mean over directions, for the perfect lattice as it is at 0 K, whether or not that survives to this temperature.", "The force constants were fitted to the forces in 76 randomly displaced supercells, with Born charges found by perturbation theory with r²SCAN.", "The strongest bonds set the cubic forces' share, which says little of a loosely held atom.", "The carriers' medians are weighted by the heat that each mode carries, and that of the free path needn't be the product of the other two. These medians follow whichever modes still carry the heat, so more scattering can raise them.", "Branches are counted from the lowest at each wavevector.", "The phonons' mesh has 650 wavevectors, and a listed mode's share of the heat is that of all its equivalent wavevectors together. The modes nearest Γ also stand for the longer waves that the mesh misses, so their shares, and those of the lowest frequencies, depend on the mesh. The four-phonon rates are sampled at random, so the lifetime and share of a mode that is scattered mostly that way can be far off.", "Tunnelling between branches is in the conductivity, and is left out of the shares of the heat and of the medians.", "Wavevectors q are in the reciprocal axes of the conventional cell.", "The remaining notes are on the crystal's structure and ground state.", "r²SCAN puts Cu's and Ag's filled d levels too high, so such a compound's gap is typically 0.8 to 1.5 eV too narrow, and can close."], "values": {"conductivity_W_per_m_K": 7.7, "conductivity_by_axis_W_per_m_K": {"a": 8.3, "b": 8.3, "c": 6.7}, "isotopically_pure_conductivity_W_per_m_K": 7.9, "conductivity_in_100_nm_grains_W_per_m_K": 4.8, "conductivity_by_axis_within_one_100_nm_grain_W_per_m_K": {"a": 5.0, "b": 5.0, "c": 4.3}, "frequency_below_which_heat_is_carried_in_100_nm_grains_cm-1": {"50%": 75, "90%": 249}, "percent_of_heat_by_the_lowest_three_branches_in_100_nm_grains": 64, "lattice_thermal_diffusivity_mm2_per_s": 2.7, "isochoric_heat_capacity_MJ_per_m3_K": 2.86, "heat_carriers": {"median_free_path_nm": 48, "median_speed_km_per_s": 2.6, "median_lifetime_ps": 14, "percent_of_heat_capacity_that_carries_half_the_heat": 0.92}, "frequency_below_which_heat_is_carried_cm-1": {"50%": 59, "90%": 183}, "percent_of_heat_by_frequency_cm-1": {"0 to 50": 36, "50 to 100": 42, "100 to 150": 9, "150 to 200": 4, "200 to 250": 3, "250 to 300": 3, "over 300": 4}, "percent_of_heat_by_branch": {"1": 37, "2": 20, "3": 20, "4": 1, "5": 0, "6": 1, "7 to 36": 22}, "modes_that_carry_the_most_heat": [{"branch": 1, "at": "q = (1/5, 0, 0)", "equivalent_wavevectors": 4, "frequency_cm-1": 20, "speed_km_per_s": 2.5, "lifetime_ps": 220, "percent_of_heat": 7.3}, {"branch": 3, "at": "q = (1/5, 0, 1/13)", "equivalent_wavevectors": 8, "frequency_cm-1": 53, "speed_km_per_s": 4.9, "lifetime_ps": 36, "percent_of_heat": 6.9}, {"branch": 3, "at": "q = (1/5, 0, 0)", "equivalent_wavevectors": 4, "frequency_cm-1": 45, "speed_km_per_s": 5.5, "lifetime_ps": 28, "percent_of_heat": 4.2}, {"branch": 1, "at": "q = (1/5, 1/5, 0)", "equivalent_wavevectors": 4, "frequency_cm-1": 27, "speed_km_per_s": 2.4, "lifetime_ps": 120, "percent_of_heat": 2.9}, {"branch": 2, "at": "q = (0, 0, 1/13)", "equivalent_wavevectors": 2, "frequency_cm-1": 17, "speed_km_per_s": 2.5, "lifetime_ps": 190, "percent_of_heat": 2.3}, {"branch": 1, "at": "q = (0, 0, 1/13)", "equivalent_wavevectors": 2, "frequency_cm-1": 17, "speed_km_per_s": 2.5, "lifetime_ps": 190, "percent_of_heat": 2.3}, {"branch": 2, "at": "q = (2/5, 1/5, 1/13)", "equivalent_wavevectors": 16, "frequency_cm-1": 59, "speed_km_per_s": 3.6, "lifetime_ps": 14, "percent_of_heat": 2.2}, {"branch": 1, "at": "q = (1/5, 1/5, 1/13)", "equivalent_wavevectors": 8, "frequency_cm-1": 34, "speed_km_per_s": 2.7, "lifetime_ps": 41, "percent_of_heat": 2.2}], "heat_capacity_weighted_anharmonic_linewidth_percent_of_frequency": 2.2, "cubic_forces_at_classical_thermal_displacements_percent_of_harmonic": 22, "four_phonon_percent_of_heat_carrying_phonons_scattering": 15, "tunnelling_percent_of_conductivity": 4}, "structure": {"cell": {"a": 8.394, "c": 3.824}, "sites": [["Li", "8i", 0.3518, 0, 0], ["Cu", "8h", 0.3412, 0.3412, 0], ["O", "8j", 0.1904, 0.5, 0]], "relaxed_in": "r²SCAN", "starting_structure": "a measured one from the Crystallography Open Database"}, "ground_state": {"method": "r²SCAN", "program": "dft", "energy_above_hull_meV_per_atom": 0, "magnetic_order": "none"}, "notes_on_the_results": {"notes": ["The conductivity would be 21% higher without four-phonon scattering, and unchanged in the relaxation-time approximation.", "Our own correction for the longest sound waves, which phono3py's mesh samples poorly, gives 14% of the conductivity.", "The grains' walls are taken to scatter every phonon. The conductivity in grains includes 0.30 W/(m K) of tunnelling, which was calculated again with the walls' scattering added to the modes' widths. The values by axis within one grain include tunnelling.", "Tunnelling isn't calculated again for the mean values without four-phonon scattering and with one isotope of each element, but is held at 0.30 W/(m K).", "By the fitted force constants, the lowest optical mode at Γ is 99 cm⁻¹, moving the atoms mostly perpendicular to c, with 99% of its kinetic energy on Cu; and the lowest mode of the waves that double the cell, at q = (1/2, 1/2, 0), is 54 cm⁻¹, moving the atoms mostly along c, with 67% of its kinetic energy on Cu and 23% on O. A mode can be low because its atoms are heavy, so these shares needn't show which atom is held most loosely.", "A separate calculation of its harmonic spectrum, by frozen waves, found no imaginary mode at its own wavevectors."]}, "run_times": {"this_property": ["Drawing of randomly displaced supercells: 2 s on 4 vCPUs (AMD EPYC).", "r²SCAN single point, 62 runs: from 7 s (60 atoms, 9 k-points) to 39 s (60 atoms, 32 k-points) on 16 vCPUs, summing to 12 min.", "r²SCAN single point, 18 runs: from 13 s (36 atoms, 2×2×2 k-mesh) to 25 s (36 atoms, 18 k-points) on 4 vCPUs (AMD EPYC), summing to 6.4 min.", "r²SCAN DFPT permittivity and Born charges with their ground state (12 atoms, 160 k-points, further k-points of its own for the field's response): 12 s on 16 vCPUs (AMD EPYC).", "phono3py and FourPhonon, phonon Boltzmann transport with three-phonon scattering and randomly sampled four-phonon processes, after a fit of force constants to given forces (12 atoms, 650 three-phonon q-points): 3.2 min on 16 vCPUs (Intel Xeon).", "Together these used 4.4 vCPU-hours."]}}